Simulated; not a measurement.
{"material": "amorphous SiO₂/largely crystalline HfO₂ with an oxide layer of 75% Tb and 25% Y", "family": "dipole layers between amorphous silica and largely crystalline hafnia", "design": {"dopant": "Tb", "codopant": "Y", "share": 25}, "added_cations_1e14_per_cm2": {"Tb": 5.44, "Y": 1.81}, "method": "Learned potentials made this structure. NEP89 quenched the two films, and PET-MAD relaxed them, and then, with every mass set to 25 u, melted the middle of the stack at 5000 K, held it at 3200 K for 4.5 ps, cooled it to 1400 K in 9 ps and then to 100 K, and relaxed it. r²SCAN in our DFT code at 500 eV (PAW, Γ point, dipole correction) then relaxed it for up to 12 steps, towards 0.12 eV/Å. Atoms tagged 0 stayed where the potentials put them, and those tagged 2 moved as one body. The undoped stacks' and crystalline oxides' values were calculated beforehand in our DFT code, with the same PAW files. A threshold shift is the vacuum step of a blank, which is the same stack with a layer of HfO₂, less this stack's. The learned potential is poor for open 4f shells, so it melted Y in place of Tb, and only the DFT relaxation tells the two apart. There Tb is trivalent, with its 4f electrons held in the core, so their levels are left out of the gap.", "check_against_measurements": "This method missed its check: for six elements, differences between mean shifts were 0.32 V off, where 0.25 was allowed and predicting no change gives 0.44. That supports a large change's direction, and not its size. The other quantities are unchecked. No measured shift was compared for Tb. Measured with Y alone, in other stacks: −0.14 V for 0.1 nm of its oxide, and −0.22 V for 0.7 nm (Zheng et al., IEEE Transactions on Electron Devices, 2022).", "limits": "There is no silicon channel, gate metal or fixed charge, and the layer was put at the interface by hand. The potentials have no explicit long-range electrostatics. PET-MAD's energies favour large dipoles more than r²SCAN's do, so it probably exaggerates differences between layers. The slab's free faces can set its gap. The melt's height is fixed by an assumed volume for each oxide, which the added thickness mostly repeats.", "note": "This is one small glass. Its step scatters from glass to glass by 0.6 to 1.2 V, depending on the layer, so only the mean of many is a prediction. A state's shares are as our DFT code divides it among the atoms, and another division would give other shares.", "caution": "Some of these results are doubtful; see the notes after them.", "zero_of_the_shifts": "The blank only adds HfO₂ to HfO₂, which should shift nothing, yet its vacuum step lies 0.26 ± 0.05 V from that of the stack with no layer, for an unknown cause. So the zero of these shifts is unsure by about that much, and those from the blank were mostly more negative than the measured ones.", "threshold_shift_of_all_cells_V": {"mean": -0.45, "standard_error": 0.07, "cells": 126, "mean_from_the_stack_with_no_layer": -0.193}, "r2SCAN": {"vacuum_step_hafnia_less_silica_eV": 0.489, "slab_gap_eV": 3.515, "highest_filled_state_shares": {"O": 0.95, "Si": 0.0, "Hf": 0.04, "Y": 0.0, "Tb": 0.0}, "lowest_empty_state_shares": {"O": 0.69, "Si": 0.28, "Hf": 0.0, "Y": 0.02, "Tb": 0.01}, "threshold_shift_V": -1.516, "largest_force_left_eV_per_angstrom": 0.117, "dopants": {"Tb": {"effective_coordination_number": 5.74, "oxygen_bond_angstrom": 2.304, "share_of_its_oxygens_on_Si": 0.3, "share_of_its_oxygens_on_Hf": 0.7}, "Y": {"effective_coordination_number": 5.15, "oxygen_bond_angstrom": 2.221, "share_of_its_oxygens_on_Si": 0.55, "share_of_its_oxygens_on_Hf": 0.36}}, "Si_O_Si_bridges": 43, "oxygens_on_one_Si": 9, "O_O_bonds": 0}, "structure_from_the_learned_potentials": {"cell_angstrom": [10.5, 10.5, 29.0], "elements": "O Si O Si O O O O O O Si O Si O O O O Si O Si O O O Si O O Si O O O O Si Si Si O O Si O Si O O O O O O O Si Si Si O Si O Si Si O Si O O O O Si O Si Si O O O O O O Si O O Hf O O O O O O O Hf O O Hf O O Hf Hf Hf Hf O O O O O Hf O O O O O Hf O Hf Hf Hf O Hf O Hf Hf O O O Hf O Hf Hf O O O O Hf O O O O O O Hf O O Hf O O Hf O O Hf Hf O O O Y O O O Tb O O Y O Tb O Tb O O Tb Tb O Tb O O", "tags": "10001100010110110101101110011001111100011100111000100111100001000000010011211212221112221112221121211221212112211211211221221222211222112112221111111111111111111111", "positions_angstrom": [[0.923, 2.951, 10.281], [8.499, 0.38, 6.327], [6.005, 5.307, 7.919], [9.253, 5.872, 6.862], [5.029, 4.599, 12.42], [7.033, 4.172, 9.867], [2.183, 1.842, 8.108], [8.112, 10.235, 7.77], [0.698, 2.908, 6.187], [4.864, 7.793, 11.194], [9.8, 2.844, 7.034], [7.374, 6.983, 10.382], [0.942, 1.712, 9.221], [5.594, 0.103, 7.301], [7.544, 2.564, 14.871], [9.73, 8.483, 10.243], [1.512, 9.627, 7.776], [6.268, 8.263, 10.581], [10.091, 1.973, 8.371], [9.029, 7.127, 9.72], [4.52, 3.722, 9.8], [7.318, 10.379, 5.315], [6.601, 0.826, 9.827], [4.062, 4.424, 11.194], [6.93, 9.338, 11.592], [7.854, 5.862, 6.03], [1.434, 7.113, 6.013], [0.202, 6.776, 13.876], [2.793, 8.293, 9.728], [1.994, 0.681, 5.747], [9.397, 4.352, 7.401], [1.475, 6.316, 12.983], [10.191, 9.976, 10.95], [7.21, 1.062, 14.245], [2.669, 5.805, 13.944], [3.376, 5.782, 10.601], [5.011, 2.874, 6.112], [5.503, 6.865, 5.812], [4.252, 7.87, 5.82], [6.27, 8.893, 9.102], [2.183, 7.523, 12.102], [0.802, 0.314, 10.066], [9.069, 6.907, 8.125], [4.816, 9.271, 5.104], [0.964, 5.106, 11.988], [2.921, 3.424, 11.833], [7.795, 5.189, 10.888], [2.5, 8.381, 8.168], [2.096, 2.129, 6.503], [8.59, 2.023, 6.305], [3.3, 7.352, 10.94], [5.71, 4.23, 5.531], [5.738, 3.947, 8.795], [1.279, 3.536, 11.724], [9.294, 5.655, 10.364], [7.319, 0.413, 11.267], [0.87, 2.7, 13.03], [1.685, 7.072, 7.632], [0.053, 6.23, 5.894], [9.991, 10.393, 6.021], [1.025, 9.971, 6.246], [7.7, 5.015, 12.427], [6.66, 10.376, 8.482], [6.28, 5.552, 6.318], [3.852, 8.416, 7.286], [5.303, 1.534, 5.23], [3.381, 3.003, 6.078], [5.571, 2.79, 7.657], [1.128, 8.597, 5.418], [0.079, 9.765, 12.485], [5.718, 0.02, 5.677], [2.946, 6.941, 5.327], [1.296, 0.332, 20.271], [8.243, 3.072, 16.775], [6.464, 9.257, 22.076], [1.587, 4.626, 15.988], [8.218, 5.293, 20.268], [6.462, 4.01, 22.078], [3.217, 2.826, 18.024], [8.214, 3.684, 23.889], [8.214, 8.936, 23.889], [4.712, 5.125, 22.371], [8.354, 1.34, 17.875], [2.382, 8.262, 19.024], [9.942, 0.94, 19.603], [9.963, 9.258, 22.073], [1.22, 1.242, 23.836], [8.212, 10.373, 22.363], [1.32, 3.027, 17.095], [3.089, 1.295, 19.732], [6.845, 6.749, 16.601], [9.966, 1.284, 21.882], [4.714, 1.242, 23.836], [2.96, 4.012, 22.078], [5.976, 8.458, 17.117], [3.373, 8.622, 16.636], [4.714, 10.372, 22.364], [4.412, 10.396, 20.2], [1.211, 3.682, 23.896], [3.004, 0.237, 17.958], [8.572, 7.727, 15.924], [6.463, 6.535, 21.886], [2.962, 7.788, 23.468], [10.236, 9.952, 18.21], [2.962, 2.535, 23.463], [4.778, 4.093, 18.594], [9.963, 2.538, 23.464], [3.399, 5.581, 18.027], [1.442, 9.153, 17.334], [1.209, 8.935, 23.89], [1.213, 5.123, 22.371], [9.881, 4.268, 19.727], [5.918, 0.273, 18.152], [2.966, 1.288, 21.876], [8.108, 0.033, 20.134], [2.943, 6.545, 19.754], [4.709, 3.682, 23.892], [6.63, 6.602, 19.792], [4.471, 9.188, 18.356], [9.966, 4.007, 22.077], [8.206, 1.245, 23.833], [1.21, 5.263, 20.172], [1.219, 6.495, 23.84], [1.212, 10.374, 22.363], [6.236, 5.532, 18.127], [2.968, 6.538, 21.884], [2.962, 9.263, 22.081], [9.963, 6.534, 21.886], [8.215, 6.494, 23.842], [8.582, 2.683, 19.935], [6.776, 1.595, 19.529], [6.461, 1.285, 21.877], [4.714, 8.932, 23.889], [6.464, 7.786, 23.468], [0.617, 2.586, 19.024], [6.295, 2.918, 17.711], [9.963, 7.79, 23.465], [4.693, 5.228, 20.273], [4.854, 7.67, 19.634], [6.461, 2.537, 23.461], [8.215, 5.124, 22.369], [4.713, 6.492, 23.846], [2.194, 1.931, 15.586], [4.924, 2.511, 19.899], [9.727, 8.728, 14.293], [8.885, 0.446, 10.908], [8.588, 0.192, 14.421], [4.695, 3.286, 15.19], [6.351, 4.483, 14.169], [6.954, 1.266, 12.586], [7.944, 4.997, 15.854], [2.871, 3.603, 14.234], [5.923, 0.515, 15.007], [7.94, 9.582, 17.717], [5.424, 6.191, 15.35], [4.605, 1.472, 16.44], [1.024, 7.297, 16.741], [9.714, 4.437, 17.74], [10.112, 5.884, 16.019], [3.183, 6.562, 16.055], [10.097, 2.462, 16.084], [0.256, 1.183, 14.486], [0.657, 9.786, 15.474], [7.834, 7.65, 18.711]]}, "structure_after_r2SCAN": {"cell_angstrom": [10.5, 10.5, 29.0], "elements": "O Si O Si O O O O O O Si O Si O O O O Si O Si O O O Si O O Si O O O O Si Si Si O O Si O Si O O O O O O O Si Si Si O Si O Si Si O Si O O O O Si O Si Si O O O O O O Si O O Hf O O O O O O O Hf O O Hf O O Hf Hf Hf Hf O O O O O Hf O O O O O Hf O Hf Hf Hf O Hf O Hf Hf O O O Hf O Hf Hf O O O O Hf O O O O O O Hf O O Hf O O Hf O O Hf Hf O O O Y O O O Tb O O Y O Tb O Tb O O Tb Tb O Tb O O", "tags": "10001100010110110101101110011001111100011100111000100111100001000000010011211212221112221112221121211221212112211211211221221222211222112112221111111111111111111111", "positions_angstrom": [[0.951, 2.947, 10.225], [8.499, 0.38, 6.327], [6.005, 5.307, 7.919], [9.253, 5.872, 6.862], [5.162, 4.61, 12.276], [7.053, 4.12, 9.824], [2.183, 1.842, 8.108], [8.112, 10.235, 7.77], [0.698, 2.908, 6.187], [4.917, 7.828, 11.188], [9.8, 2.844, 7.034], [7.418, 6.957, 10.388], [0.95, 1.699, 9.206], [5.594, 0.103, 7.301], [7.647, 2.392, 14.804], [9.79, 8.433, 10.23], [1.512, 9.627, 7.776], [6.329, 8.251, 10.566], [10.091, 1.973, 8.371], [9.052, 7.095, 9.721], [4.492, 3.728, 9.738], [7.318, 10.379, 5.315], [6.608, 0.829, 9.808], [4.107, 4.458, 11.139], [7.018, 9.326, 11.548], [7.854, 5.862, 6.03], [1.434, 7.113, 6.013], [0.255, 6.67, 13.724], [2.837, 8.325, 9.714], [1.994, 0.681, 5.747], [9.397, 4.352, 7.401], [1.544, 6.268, 12.855], [10.246, 9.946, 10.897], [7.318, 0.921, 14.151], [2.742, 5.692, 13.758], [3.456, 5.828, 10.53], [5.011, 2.874, 6.112], [5.503, 6.865, 5.812], [4.252, 7.87, 5.82], [6.303, 8.878, 9.082], [2.24, 7.539, 12.063], [0.852, 0.29, 10.019], [9.069, 6.907, 8.125], [4.816, 9.271, 5.104], [1.026, 5.141, 11.78], [2.968, 3.456, 11.757], [7.862, 5.092, 10.847], [2.5, 8.381, 8.168], [2.096, 2.129, 6.503], [8.59, 2.023, 6.305], [3.365, 7.383, 10.919], [5.71, 4.23, 5.531], [5.738, 3.947, 8.795], [1.326, 3.562, 11.645], [9.325, 5.598, 10.283], [7.39, 0.397, 11.205], [0.914, 2.739, 12.947], [1.685, 7.072, 7.632], [0.053, 6.23, 5.894], [9.991, 10.393, 6.021], [1.025, 9.971, 6.246], [7.868, 4.863, 12.373], [6.66, 10.376, 8.482], [6.28, 5.552, 6.318], [3.852, 8.416, 7.286], [5.303, 1.534, 5.23], [3.381, 3.003, 6.078], [5.571, 2.79, 7.657], [1.128, 8.597, 5.418], [0.165, 9.785, 12.418], [5.718, 0.02, 5.677], [2.946, 6.941, 5.327], [1.436, 0.138, 20.032], [8.385, 2.913, 16.675], [6.612, 9.069, 21.837], [1.717, 4.468, 15.814], [8.368, 5.109, 20.023], [6.61, 3.822, 21.838], [3.319, 2.647, 17.828], [8.363, 3.496, 23.649], [8.362, 8.748, 23.65], [4.86, 4.936, 22.132], [8.5, 1.148, 17.662], [2.546, 8.061, 18.779], [10.07, 0.743, 19.388], [10.111, 9.07, 21.833], [1.369, 1.054, 23.596], [8.361, 10.185, 22.123], [1.419, 2.872, 16.926], [3.214, 1.121, 19.52], [6.985, 6.575, 16.425], [10.114, 1.096, 21.642], [4.863, 1.054, 23.596], [3.108, 3.823, 21.839], [6.08, 8.266, 16.897], [3.513, 8.529, 16.382], [4.863, 10.184, 22.124], [4.566, 10.229, 19.96], [1.359, 3.494, 23.657], [3.114, 0.066, 17.751], [8.692, 7.587, 15.756], [6.612, 6.346, 21.647], [3.111, 7.6, 23.228], [10.36, 9.765, 17.997], [3.111, 2.347, 23.224], [4.905, 3.894, 18.367], [10.112, 2.35, 23.224], [3.549, 5.398, 17.795], [1.582, 9.008, 17.146], [1.357, 8.747, 23.651], [1.361, 4.935, 22.131], [10.032, 4.085, 19.548], [6.051, 0.087, 17.918], [3.114, 1.1, 21.636], [8.238, -0.166, 19.895], [3.1, 6.35, 19.53], [4.857, 3.494, 23.652], [6.761, 6.386, 19.572], [4.605, 8.998, 18.149], [10.114, 3.819, 21.838], [8.354, 1.057, 23.594], [1.372, 5.065, 19.931], [1.368, 6.307, 23.6], [1.36, 10.186, 22.123], [6.364, 5.327, 17.904], [3.116, 6.35, 21.644], [3.11, 9.074, 21.842], [10.111, 6.346, 21.647], [8.363, 6.306, 23.602], [8.692, 2.504, 19.688], [6.885, 1.393, 19.333], [6.61, 1.097, 21.638], [4.863, 8.744, 23.65], [6.612, 7.598, 23.228], [0.741, 2.39, 18.834], [6.42, 2.72, 17.511], [10.112, 7.602, 23.226], [4.836, 5.038, 20.034], [4.998, 7.478, 19.404], [6.609, 2.349, 23.222], [8.363, 4.936, 22.129], [4.862, 6.303, 23.606], [2.293, 1.776, 15.405], [5.045, 2.331, 19.685], [9.826, 8.611, 14.198], [8.94, 0.408, 10.784], [8.685, 0.048, 14.302], [4.798, 3.098, 15.012], [6.466, 4.295, 14.072], [7.072, 1.261, 12.512], [8.081, 4.842, 15.697], [2.951, 3.483, 14.136], [6.013, 0.307, 14.804], [8.063, 9.4, 17.505], [5.555, 6.016, 15.171], [4.687, 1.248, 16.257], [1.165, 7.166, 16.516], [9.897, 4.263, 17.553], [10.249, 5.723, 15.839], [3.353, 6.449, 15.862], [10.214, 2.3, 15.911], [0.38, 1.045, 14.294], [0.805, 9.654, 15.298], [7.94, 7.432, 18.468]]}, "notes_on_the_results": {"known_limit": "Where our DFT code holds a lanthanide's 4f shell in the core, it uses pslibrary's PAW files with an added f projector. That projector was set by agreement with VASP, so a repeat in VASP isn't wholly independent. "}, "run_times": ["melt and quench of 2 cells with the learned potential PET-MAD, 64 runs (164 atoms): 2,499 to 4,549 s each on 4 vCPUs (AMD EPYC, Intel Xeon).", "r²SCAN relaxation in our DFT code, 127 runs (164 atoms): 147 to 1,082 s each on 16 vCPUs (AMD EPYC, Intel Xeon).", "HSE06 single point in our DFT code, 4 runs (164 atoms): 562 to 1,181 s each on 16 vCPUs (AMD EPYC, Intel Xeon)."]}